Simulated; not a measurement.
{"formula": "Al4SiO8", "space_group": "C2/m", "property": "dielectric response", "method": {"name": "r²SCAN perturbation theory, at 0 K", "program": "dft", "known_error": "In our tests against measurements, in r²SCAN, electronic permittivities of main-group and closed-shell compounds were typically 4% too high (65 crystals), and static ones under 20 were 4% off (85, mostly measured at room temperature)."}, "notes": ["The indices and the reflectance, at normal incidence, hold well below the gap and above the vibrations, and the polarisability is by Clausius and Mossotti's relation. A single permittivity is a mean over directions, and the single index and the reflectance follow from the mean electronic permittivity. The principal indices are listed lowest first, and the birefringence is their spread.", "Tensors have x along a and y in the plane of a and b, and a Born tensor is that of the atom at its site's listed position, with a row for each direction of the field. An element's sites are numbered in the structure's order.", "The listed frequencies are harmonic, at Γ and transverse, with each degenerate set given once. Stability away from Γ wasn't calculated.", "The remaining notes are on the crystal's structure and ground state.", "The gap in r²SCAN is typically 20 to 30% too narrow, by our tests."], "values": {"static_permittivity": 8.41, "electronic_permittivity": 2.91, "ionic_permittivity": 5.5, "refractive_index": 1.7, "principal_refractive_indices": [1.681, 1.706, 1.727], "birefringence": 0.046, "reflectance_below_the_gap": 0.068, "electronic_polarisability_Å3_per_formula_unit": 11.5, "static_permittivity_tensor": [[7.67, 0, -0.47], [0, 9.99, 0], [-0.47, 0, 7.55]], "electronic_permittivity_tensor": [[2.87, 0, -0.04], [0, 2.98, 0], [-0.04, 0, 2.87]], "born_charges_e": [{"site": "Al1", "mean": 3.0, "tensor": [[3.06, 0, 0], [0, 3.07, 0], [0.01, 0, 2.88]]}, {"site": "Al2", "mean": 2.7, "tensor": [[2.83, 0, -0.21], [0, 2.7, 0], [-0.13, 0, 2.58]]}, {"site": "Si", "mean": 3.74, "tensor": [[2.85, 0, 0.2], [0, 4.35, 0], [-0.11, 0, 4.01]]}, {"site": "O1", "mean": -1.83, "tensor": [[-2.24, 0, 0.24], [0, -1.96, 0], [0.18, 0, -1.3]]}, {"site": "O2", "mean": -1.91, "tensor": [[-1.51, 0, -0.4], [0, -1.95, 0], [-0.41, 0, -2.26]]}, {"site": "O3", "mean": -1.95, "tensor": [[-1.93, 0, -0.11], [0, -1.88, 0], [-0.12, 0, -2.04]]}, {"site": "O4", "mean": -1.88, "tensor": [[-1.63, 0, 0.38], [0, -2.16, 0], [0.52, 0, -1.87]]}], "infrared_active_frequencies_cm-1": [226, 252, 282, 300, 354, 378, 428, 434, 472, 504, 605, 644, 674, 682, 793, 819, 826, 894], "permittivity_that_each_adds": [0.19, 0.15, 0.17, 0.3, 0.05, 0.21, 0.88, 1.4, 0.47, 0.19, 0.12, 0.2, 0.16, 0.62, 0.16, 0.01, 0.17, 0.06], "other_optical_frequencies_cm-1": [183, 209, 262, 296, 318, 355, 380, 429, 432, 486, 552, 605, 630, 708, 764, 825, 833, 951], "highest_polar_longitudinal_frequency_cm-1": 994}, "measured": ["Measured on Al4SiO8 (2:1 mullite, Pbam): refractive index 1.66 (approximate average index)."], "structure": {"cell": {"a": 11.779, "b": 2.854, "c": 9.036, "beta": 125.56}, "sites": [["Al", "4i", 0.2415, 0, 0.6399], ["Al", "4i", 0.4611, 0, 0.2804], ["Si", "2a", 0, 0, 0], ["O", "4i", 0.1116, 0, 0.6974], ["O", "4i", 0.1577, 0, 0.2116], ["O", "4i", 0.3558, 0, 0.5391], ["O", "4i", 0.4427, 0, 0.0728]], "relaxed_in": "r²SCAN", "starting_structure": "a calculated one from the Open Quantum Materials Database"}, "ground_state": {"method": "r²SCAN", "program": "dft", "energy_above_hull_meV_per_atom": 61, "magnetic_order": "none"}, "notes_on_the_results": {"notes": ["Of the 5.50 that the ions add to the mean permittivity, 1.40 comes from the vibration at 434 cm⁻¹ (kinetic energy 69% O and 28% Al), 0.88 from that at 428 cm⁻¹ (62% O and 34% Al) and 0.62 from that at 682 cm⁻¹ (73% O and 25% Al). The lowest vibration that adds 0.1 or more is at 226 cm⁻¹ (45% Si, 28% Al and 28% O), and adds 0.19. The polar vibrations' mean frequency, weighted by what each adds and taken over inverse squares, is 418 cm⁻¹.", "The lowest optical vibration's kinetic energy is 62% Al and 38% O, and the highest one's 79% O and 21% Al.", "The structure's symmetry forbids piezoelectricity."]}, "run_times": {"this_property": ["r²SCAN DFPT Γ-point phonons, permittivity and Born charges with their ground state (13 atoms, 80 k-points, further k-points of its own for the field's response): 16 s on 16 vCPUs (AMD EPYC)."]}}